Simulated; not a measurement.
{"formula": "PuICl", "space_group": "P3m1", "property": "Bader charges", "method": {"name": "r²SCAN+rVV10, with Bader's analysis of the density", "program": "our DFT code", "known_error": "In our tests on over 100 crystals, our DFT code's and VASP's mean charges of an element differed by 0.01 e in the median, and by about 0.3 e at most, in perchlorates, where our DFT code's match a calculation with all the electrons."}, "notes": ["A Bader charge is not an oxidation state: in a salt it's usually smaller, and in an alloy it also counts how the atoms share the space.", "Our own script averages the atoms' charges, and gives any maximum of the density on a bond between two like atoms of a non-metal or metalloid to those atoms.", "Electrons between the atoms, as in an electride, count as an atom's unless the density has a maximum there.", "The values leave out spin–orbit coupling.", "The remaining notes are on the crystal's structure and ground state.", "A partly filled 5f shell has several states in r²SCAN, and a calculation can end in one that is up to 0.1 eV per atom above the lowest, with another gap and another ranking of the magnetic orders. In our tests, r²SCAN's volumes for metals with moments on plutonium ran from 6% too small to 10% too large. In our tests, r²SCAN put plutonium's dihalides, Pu₂Cl₅ and Pu₂Br₅ 50 to 150 meV per atom below mixtures of the metal and the trihalide. That is doubtful, since a study of the phase diagram of Pu and PuCl₃ found no lower chloride (Los Alamos report LADC-5728).", "The ground state's moments on plutonium are the spins alone, without the orbital moments that spin–orbit coupling brings. The real moments on plutonium, and their order, may be quite different, and in many such metals they vanish.", "DFT can miss strong correlation in the 5f bands of plutonium, so the real states at the Fermi level may be quite different.", "Without a U, r²SCAN+rVV10 can turn an insulating oxide or halide with moments into a metal.", "r²SCAN+rVV10 can give a metal moments that are too large, or that the real one lacks, and can choose the wrong order."], "caution": "The crystal's structure or ground state is in some doubt; see the notes after the results.", "structure": {"cell": {"a": 4.114, "c": 6.712}, "sites": [["Pu", "1a", 0, 0, 0], ["I", "1b", "1/3", "2/3", 0.3081], ["Cl", "1c", "2/3", "1/3", 0.7699]], "relaxed_in": "r²SCAN+rVV10", "starting_structure": "a calculated one from the Alexandria database"}, "values": {"mean_charges_e": {"Pu": 1.48, "I": -0.67, "Cl": -0.8}, "mean_basin_volumes_Å3": {"Pu": 23.8, "I": 43.5, "Cl": 31.1}}, "ground_state": {"method": "r²SCAN+rVV10", "program": "our DFT code", "energy_above_hull_meV_per_atom": 86, "magnetic_order": "ferromagnetic", "kind_of_order_is_decided_in_this_method": false}, "notes_on_the_results": {"notes": ["The remaining notes are on the crystal's structure and ground state.", "The magnetic order is undecided, since the lowest states are too close to rank with confidence."]}, "run_times": {"this_property": ["Our DFT code, r²SCAN+rVV10 single point with Bader charges (3 atoms, 2,560 k-points, spin-polarised): 48 s on 16 vCPUs (Intel Xeon)."]}}